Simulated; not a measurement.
{"series": "TiF4* + Al* → TiF3* + AlF*, on the clean faces of conductors", "what_changes": "the face", "about": "These values are gathered from the members' own records, and the series may have further members that aren't given here. A pair of members is compared in the methods that have both. The methods disagree on it if two put it in opposite orders, each by more than any stated margin, and it's otherwise too close to tell if one is within that margin. Signs are counted likewise. A percentage is null where the mean size is within the margin. Agreement between methods doesn't show that they're right.", "quantities": [{"quantity": "the reaction's energy, in eV", "methods_and_checks": ["Plane-wave PAW DFT. rev-vdW-DF2 made the structures and vibrations, from starts that learned potentials proposed, and r²SCAN+rVV10, optB88-vdW and RPBE are single points on those structures. optB88-vdW is close kin to rev-vdW-DF2, so their agreement shows little, and RPBE has no dispersion, so it binds large fragments too weakly. A star marks what is adsorbed. Each fragment is alone in its cell on a clean face, where a film that grows is crowded and rough. Energies are electronic, with no zero-point energy unless they say so. Against 9 binding energies of H, O and small molecules on Ru, Rh and Ir, derived from measurements, the mean absolute error was 0.33 eV (29% of the mean size) in rev-vdW-DF2, 0.49 (43%) in r²SCAN+rVV10, 0.33 (29%) in optB88-vdW and 0.29 (25%) in RPBE. In rev-vdW-DF2, all of them were too strong. RPBE's error is mostly that of NH₃ and two alkanes, which it binds too weakly or not at all. In rev-vdW-DF2, 7 differences between them of over 0.2 eV (0.61 on average) were 25% off, and 100% had the right sign. So rev-vdW-DF2 missed our pass mark (0.2 eV and 25%, with differences under 50% off and 85% right in sign). Trends between faces are barely tested. No measured case had a halogen, a precursor or a large ligand, or was on Mo or a compound. In all 26 whole reactions that were checked against tabulated enthalpies (of metal halides, carbonyls and RuO₄), all four methods put the way from the gaseous precursor to the film too far uphill, by a mean 1.6 to 1.9 eV a molecule (47% to 57% of the mean size). Their spread doesn't show this error, and how it's shared among the steps is unknown."], "members": [{"member": "Al₃Ti(110)", "note": "TiF3* has a moment in r²SCAN+rVV10 that differs from rev-vdW-DF2's by over 2 μB, so that energy may include the slab's own magnetism.", "rev-vdW-DF2": 0.52, "r²SCAN+rVV10": 0.44, "optB88-vdW": 0.53, "RPBE": 0.37}, {"member": "γ-TiAl(110)", "note": "TiF3* has a moment, but r²SCAN+rVV10 would make the whole slab a magnet. So that method ran without spin, and its energy includes rev-vdW-DF2's change with spin, of -0.01 eV. TiF3* has a moment in RPBE that differs from rev-vdW-DF2's by over 2 μB, so that energy may include the slab's own magnetism.", "rev-vdW-DF2": 0.04, "r²SCAN+rVV10": 0.05, "optB88-vdW": 0.06, "RPBE": -0.15}], "agreement": {"margin": 0.05, "all methods but RPBE": {"on_each_member's_sign": {"agree": 1, "disagree": 0, "too_close_to_tell": 1}, "on_each_pair's_order": {"agree": 1, "disagree": 0}}, "all methods": {"on_each_member's_sign": {"agree": 1, "disagree": 1}, "on_each_pair's_order": {"agree": 1, "disagree": 0}}, "r²SCAN+rVV10 against rev-vdW-DF2": {"on_each_member's_sign": {"agree": 1, "disagree": 0, "too_close_to_tell": 1}, "on_each_pair's_order": {"agree": 1, "disagree": 0}, "mean_difference": -0.035, "mean_absolute_difference_as_percent_of_the_mean_size": 16.1, "mean_absolute_difference_in_changes_between_members_as_percent_of_their_mean_size": 18.8}, "optB88-vdW against rev-vdW-DF2": {"on_each_member's_sign": {"agree": 1, "disagree": 0, "too_close_to_tell": 1}, "on_each_pair's_order": {"agree": 1, "disagree": 0}, "mean_difference": 0.015, "mean_absolute_difference_as_percent_of_the_mean_size": 5.4, "mean_absolute_difference_in_changes_between_members_as_percent_of_their_mean_size": 2.1}, "RPBE against rev-vdW-DF2": {"on_each_member's_sign": {"agree": 1, "disagree": 0, "too_close_to_tell": 1}, "on_each_pair's_order": {"agree": 1, "disagree": 0}, "mean_difference": -0.17, "mean_absolute_difference_as_percent_of_the_mean_size": 60.7, "mean_absolute_difference_in_changes_between_members_as_percent_of_their_mean_size": 8.3}}}, {"quantity": "the barrier, as the rise from the reactants to the highest of them, the top and the products, in eV", "methods_and_checks": ["Plane-wave PAW DFT. rev-vdW-DF2 made the structures and vibrations, from starts that learned potentials proposed, and r²SCAN+rVV10, optB88-vdW and RPBE are single points on those structures. optB88-vdW is close kin to rev-vdW-DF2, so their agreement shows little, and RPBE has no dispersion, so it binds large fragments too weakly. A star marks what is adsorbed. Each fragment is alone in its cell on a clean face, where a film that grows is crowded and rough. Energies are electronic, with no zero-point energy unless they say so. Against 15 barriers of small molecules on Ru, Rh, Ir and NiAl, derived from measurements (three are those of functionals that match molecular beams, one of them RPBE), the mean absolute error was 0.41 eV (46% of the mean size) in rev-vdW-DF2, 0.50 (55%) in r²SCAN+rVV10, 0.35 (39%) in optB88-vdW and 0.16 (18%) in RPBE. On average rev-vdW-DF2 put the 7 from the gas 0.56 eV (77%) too low, the 5 splittings on the surface 0.29 eV (31%) too low and the 3 recombinations 0.28 eV (22%) too high. In rev-vdW-DF2, 29 differences between them of over 0.2 eV (0.87 on average) were 58% off, and 86% had the right sign. So rev-vdW-DF2 missed our pass mark (0.2 eV and 25%, with differences under 50% off and 85% right in sign). RPBE met it. Trends between faces are barely tested. No measured case had a halogen, a precursor or a large ligand, or was on Mo or a silicide. In all 26 whole reactions that were checked against tabulated enthalpies (of metal halides, carbonyls and RuO₄), all four methods put the way from the gaseous precursor to the film too far uphill, by a mean 1.6 to 1.9 eV a molecule (47% to 57% of the mean size). Their spread doesn't show this error, and how it's shared among the steps is unknown."], "members": [{"member": "Al₃Ti(110)", "note": "TiF3* has a moment in r²SCAN+rVV10 that differs from rev-vdW-DF2's by over 2 μB, so that energy may include the slab's own magnetism. The top has a moment in r²SCAN+rVV10 that differs from rev-vdW-DF2's by over 2 μB, so that energy may include the slab's own magnetism. ", "rev-vdW-DF2": 0.89, "r²SCAN+rVV10": 0.82, "optB88-vdW": 0.89, "RPBE": 0.87}, {"member": "γ-TiAl(110)", "note": "TiF3* has a moment, but r²SCAN+rVV10 would make the whole slab a magnet. So that method ran without spin, and its energy includes rev-vdW-DF2's change with spin, of -0.01 eV. TiF3* has a moment in RPBE that differs from rev-vdW-DF2's by over 2 μB, so that energy may include the slab's own magnetism. ", "rev-vdW-DF2": 0.4, "r²SCAN+rVV10": 0.48, "optB88-vdW": 0.42, "RPBE": 0.49}], "agreement": {"margin": 0.05, "all methods but RPBE": {"on_each_member's_sign": {"agree": 2, "disagree": 0}, "on_each_pair's_order": {"agree": 1, "disagree": 0}}, "all methods": {"on_each_member's_sign": {"agree": 2, "disagree": 0}, "on_each_pair's_order": {"agree": 1, "disagree": 0}}, "r²SCAN+rVV10 against rev-vdW-DF2": {"on_each_member's_sign": {"agree": 2, "disagree": 0}, "on_each_pair's_order": {"agree": 1, "disagree": 0}, "mean_difference": 0.005, "mean_absolute_difference_as_percent_of_the_mean_size": 11.6, "mean_absolute_difference_in_changes_between_members_as_percent_of_their_mean_size": 30.6}, "optB88-vdW against rev-vdW-DF2": {"on_each_member's_sign": {"agree": 2, "disagree": 0}, "on_each_pair's_order": {"agree": 1, "disagree": 0}, "mean_difference": 0.01, "mean_absolute_difference_as_percent_of_the_mean_size": 1.6, "mean_absolute_difference_in_changes_between_members_as_percent_of_their_mean_size": 4.1}, "RPBE against rev-vdW-DF2": {"on_each_member's_sign": {"agree": 2, "disagree": 0}, "on_each_pair's_order": {"agree": 1, "disagree": 0}, "mean_difference": 0.035, "mean_absolute_difference_as_percent_of_the_mean_size": 8.5, "mean_absolute_difference_in_changes_between_members_as_percent_of_their_mean_size": 22.4}}}]}